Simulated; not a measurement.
{"formula": "InSnSe2", "space_group": "I4mm", "property": "orbital make-up of the electronic states", "method": {"name": "r²SCAN+rVV10, with Löwdin's projections of the states", "program": "our DFT code", "known_error": "In our tests on 61 crystals, our DFT code and VASP agreed within 0.05 eV on a centre and 1 point on a share nine times in ten, but another choice of orbitals often changes a share by 10 to 60% of itself, and typically moves a centre by 0.1 eV, or by 0.3 for an early metal's d and 0.7 for a metal's p."}, "notes": ["Our DFT code projects the states on free atoms' orbitals, made orthogonal by Löwdin's method, and our own script averages over energy, so counts and shares are approximate.", "A shell's centre is the mean energy of the middle 80% of its filled states, over all its element's atoms, and its marks are the means around their 10% and 90% points. Its count includes its share of the bonds, so a formally empty shell has one too.", "Energies are from the Fermi level, and states are counted down to −17 eV. A shell may have gaps between its marks, so its centre is a mean and needn't be a level. Weight in a distant band can pull a mark far out, and the centre too.", "Densities of states are of both spins, and are converged to about 5%, except beside narrow peaks and in dips. Those at the Fermi level are averaged over about 0.1 eV, so beside a steep edge they take in its tail.", "The rest of the states lies in shells that aren't named, such as most elements' outer s, or in no orbital, as between the atoms.", "These states are calculated without spin–orbit coupling, which would split In 5p, Se 4p and Sn 5p."], "values": {"filled_shells": {"In 5s": {"electrons_per_atom": 1.3, "centre_eV": -5.07, "lower_mark_eV": -9.2, "upper_mark_eV": -0.7}, "In 5p": {"electrons_per_atom": 1.5, "centre_eV": null, "lower_mark_eV": null, "upper_mark_eV": -1.7}, "Sn 5s": {"electrons_per_atom": 1.7, "centre_eV": -6.94, "lower_mark_eV": -10.0, "upper_mark_eV": -1.6}, "Sn 5p": {"electrons_per_atom": 1.9, "centre_eV": null, "lower_mark_eV": null, "upper_mark_eV": -1.8}, "Se 4p": {"electrons_per_atom": 4.5, "centre_eV": -3.62, "lower_mark_eV": -6.7, "upper_mark_eV": -1.6}}, "states_at_the_fermi_level_per_eV_per_atom": 0.29, "mean_states_per_eV_per_atom_in_ranges_from_the_fermi_level": {"−1.5 to 0 eV": 0.23, "−0.3 to 0 eV": 0.24, "0 to 0.3 eV": 0.37, "0 to 1.5 eV": 0.35}, "shares_at_the_fermi_level_percent": {"Se 4p": 40, "In 5s": 18, "Sn 5s": 14, "Sn 5p": 13, "In 5p": 9, "the rest": 5}, "states_at_the_fermi_level_per_eV_per_atom_of_its_element": {"In 5s": 0.21, "In 5p": 0.1, "Sn 5s": 0.16, "Sn 5p": 0.15, "Se 4p": 0.23}}, "structure": {"cell": {"a": 4.103, "c": 12.224}, "sites": [["In", "2a", 0, 0, 0], ["Sn", "2a", 0, 0, 0.2518], ["Se", "2a", 0, 0, 0.4815], ["Se", "2a", 0, 0, 0.7721]], "relaxed_in": "r²SCAN+rVV10", "starting_structure": "a calculated one from the Alexandria database"}, "ground_state": {"method": "r²SCAN+rVV10", "program": "our DFT code", "energy_above_hull_meV_per_atom": 86, "magnetic_order": "none"}, "notes_on_the_results": {"notes": ["Part of In 5p lies far down, among the s bands, which pull its lower mark down to −14.0 eV, and can pull its centre too, which comes out at −5.74 eV, so neither is given as a value.", "Part of Sn 5p lies far down, among the s bands, which pull its lower mark down to −12.6 eV, and can pull its centre too, which comes out at −4.71 eV, so neither is given as a value.", "Within 1.5 eV of the Fermi level the density of states, per eV and atom and averaged over about 0.1 eV, is highest (0.60) at +1.20 eV. Within 1.5 eV of the Fermi level it is lowest (0.10) at +0.85 eV."]}, "run_times": {"this_property": ["Our DFT code, r²SCAN+rVV10 single point with density of states (4 atoms, 9×9×9 k-mesh, 17×17×17 k-mesh for the density of states): 26 s on 16 vCPUs (Intel Xeon)."]}}